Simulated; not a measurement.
{"formula": "NbMn2Ni9", "space_group": "P4/mmm", "property": "magnetocrystalline anisotropy and orbital moments", "method": {"name": "r²SCAN with spin–orbit coupling, in the projected form, by second variation, summed by tetrahedra", "program": "dft", "known_error": "On 20 ferromagnetic metals in our tests, given their measured structures and orders, it had the measured easy direction for 16 and the anisotropy constant within a factor of two for 10, but another order can reverse its sign. r²SCAN has no unique form for spins that can tilt. On 60 random magnets with small cells, in the DFT code but with smearing, older PAW data and coarser k-meshes, the spin–orbit part in its multicollinear form, which we trust less, differed from the projected form's by a median of 21%, and had the other sign for 6. In the projected form, second variation came within 10% of self-consistent runs for 56 of the 58 of those that had both."}, "notes": ["These values belong to the calculated collinear order, which may well not be the real one, and another order would have others.", "The anisotropy is for 0 K, and includes the dipolar energy. We haven't tested the orbital moments against measurements.", "An element's sites are numbered as they come in the structure.", "The remaining notes are on the crystal's structure and ground state.", "r²SCAN can give a metal moments that are too large, or that the real one lacks, and can choose the wrong order."], "caution": "The crystal's structure or ground state is in some doubt; see the notes after the results.", "values": {"anisotropy_constant_MJ_per_m3": -0.14, "anisotropy_energy_meV_per_magnetic_atom": -0.021, "easy_plane_at_right_angles_to": "c", "direction_is_clear_of_the_k_point_error": true, "field_that_turns_it_out_of_the_plane_T": 0.38, "spin_magnetisation_T": 0.96, "orbital_moments_μB": {"spins along c": {"Nb": 0.003, "Mn": 0.014, "Ni2": 0.041, "Ni3": 0.035, "Ni4": 0.018}, "spins along a": {"Nb": 0.003, "Mn": 0.013, "Ni2": 0.04, "Ni3": 0.038, "Ni4": 0.015}}}, "structure": {"cell": {"a": 3.588, "c": 10.734}, "sites": [["Nb", "1a", 0, 0, 0], ["Mn", "2g", 0, 0, 0.3387], ["Ni", "1c", 0.5, 0.5, 0], ["Ni", "2e", 0, 0.5, 0.5], ["Ni", "2h", 0.5, 0.5, 0.334], ["Ni", "4i", 0, 0.5, 0.17]], "relaxed_in": "r²SCAN", "starting_structure": "a calculated one from the Alexandria database"}, "ground_state": {"method": "r²SCAN", "program": "dft", "energy_above_hull_meV_per_atom": 15, "magnetic_order": "ferromagnetic", "kind_of_order_is_decided_in_this_method": false}, "notes_on_the_results": {"notes": ["Spin–orbit coupling is added to the collinear state by second variation. In r²SCAN the spin moments within atomic spheres are Nb −0.07, Mn 3.67, Ni2 0.80, Ni3 0.72, Ni4 0.35 μB. The magnetic atoms are taken to be those of Mn, Ni2 and Ni3.", "The spins lie in the plane at right angles to c. Along c they cost 0.0208 meV per magnetic atom more, so K = −0.145 MJ/m³, to within about 0.009 from the k-points and how they are summed.", "In meV per magnetic atom, the energy along a less that along c is made of +0.0031 from spin–orbit coupling in second variation with smearing, −0.0002 from removing the smearing and −0.0237 from the dipolar fields between the atoms (without a sample's shape). Half the change in each element's spin–orbit energy is Nb −0.0026, Mn +0.0069, Ni −0.0002. That splits what two elements cause together equally between them, and would add up to the first part if second order were exact. Here the shares add up to +0.0041, which is far from it, so they are at best a rough guide to which element causes the anisotropy.", "Orbital moments are means over a site's atoms, projected on orthogonalised (Löwdin) atomic orbitals, in second variation, and positive where parallel to the atom's spin.", "As a magnet it has no easy axis, and so no magnetic hardness.", "The dipolar part is summed over the spin density of the run without spin–orbit coupling. It leaves out each atom's field on itself, taking an atom to be all the points that lie nearest to it.", "In its projected form, r²SCAN sees the spin density only along the direction that is being tested, so a tilt of the spins away from that direction has no exchange field.", "The finest k-mesh has 2,304 points. The directions' energies are summed on it by tetrahedra, which have no smearing but converge more slowly with the k-mesh. The density, the spin and orbital moments and the elements' shares have a Gaussian smearing of 0.1 eV. The PAW data and the cutoff, of 528 eV, are the defaults of the DFT code.", "The remaining notes are on the crystal's structure and ground state.", "The magnetic order is undecided, since the lowest states are too close to rank with confidence."]}, "run_times": {"this_property": ["r²SCAN single point (12 atoms, 288 k-points, spin-polarised): 36 s on 4 vCPUs (Intel Xeon).", "NumPy and SciPy, dipolar sum over the spin density: 9 s on 4 vCPUs (Intel Xeon).", "r²SCAN single point with force-theorem magnetic anisotropy, continued from the converged state (12 atoms, 288 k-points, 2,304-point k-mesh for the non-self-consistent bands, spin-polarised): 13 min on 4 vCPUs (Intel Xeon).", "Together these used 53 vCPU-minutes."]}}